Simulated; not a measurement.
{"step": "SiH2Br* → SiHBr* + H*", "face": "Mo₃Si(110)", "about": "Part of a network of reactions for the thermal atomic layer deposition of Mo3Si on itself. The slab was cut from the crystal at rev-vdW-DF2's lattice (a = 4.891 Å), and is 6.7 Å thick, with its lowest 44% of atoms held and Si outermost. In rev-vdW-DF2 it had the lowest surface energy of 15 endings of 5 low-index faces that aren't polar, each in its smallest cell, at chemical potentials midway between those of the film's equilibria with its two neighbouring solids. In rev-vdW-DF2's tests of this slab with Cl, CO and an adatom, a finer k-mesh than the energies' moved an energy of adsorption by up to 0.008 eV (0.5%), a wider cell (where the site was the same) by 0.005 eV (0.3%), and more held layers by 0.05 eV (3.1%), where the percentages are of those energies' mean size.", "method": "Plane-wave PAW DFT in our DFT code. rev-vdW-DF2 made the structures and vibrations, from starts that learned potentials proposed, and r²SCAN+rVV10, optB88-vdW and RPBE are single points on those structures. optB88-vdW is close kin to rev-vdW-DF2, so their agreement shows little, and RPBE has no dispersion, so it binds large fragments too weakly. A star marks what is adsorbed. Each fragment is alone in its cell on a clean face, where a film that grows is crowded and rough. Energies are electronic, with no zero-point energy unless they say so. The slab is Mo48Si24, with its lowest 32 atoms held, in a cell of 1.35 nm² by 22.5 Å, with a dipole correction. Its k-mesh is 2×2 shifted for structures and 3×3 shifted for energies, which are extrapolated from a Gaussian smearing of 0.2 eV. Each energy had a search for lower electronic states. rev-vdW-DF2's also tested for a magnet, and the other methods have spin only where it found one. Wavenumbers are with the slab held still, so by the reduced mass the stretch of a bond to one of its atoms is too low, by up to about half where that atom is much the lighter. Reactants and products are each at their lowest found, and apart, from runs that aren't among those timed here. Atoms count as bonded within 1.22 times the sum of their covalent radii plus 0.1 Å, and hollows of different stacking aren't told apart.", "search": "The learned potential PET-MAD began 18 scans and 40 guesses with the bonds half made, and refined the lowest, which it also tried at 24 other places. Another learned potential climbed from 32 copies of the lowest tops. DFT tried 4 of the lowest paths, and a lower one may exist. Moves between sites and conformers are taken to be faster than the step. One calculator jumped between all these structures, which is the likely cause of any warning on its trajectory's energy.", "known_errors": ["Against 15 barriers of small molecules on Ru, Rh, Ir and NiAl, derived from measurements (three are those of functionals that match molecular beams, one of them RPBE), the mean absolute error was 0.41 eV (46% of the mean size) in rev-vdW-DF2, 0.50 (55%) in r²SCAN+rVV10, 0.35 (39%) in optB88-vdW and 0.16 (18%) in RPBE. On average rev-vdW-DF2 put the 7 from the gas 0.56 eV (77%) too low, the 5 splittings on the surface 0.29 eV (31%) too low and the 3 recombinations 0.28 eV (22%) too high. In rev-vdW-DF2, 29 differences between them of over 0.2 eV (0.87 on average) were 58% off, and 86% had the right sign. So rev-vdW-DF2 missed our pass mark (0.2 eV and 25%, with differences under 50% off and 85% right in sign). RPBE met it. Trends between faces are barely tested. No measured case had a halogen, a precursor or a large ligand, or was on Mo or a silicide.", "A random 162 steps were searched again on PET-MAD alone, about three times as hard and from another seed. In rev-vdW-DF2 its top was over 0.1 eV lower (about 14% of a typical barrier) in 24, and that much higher in 11. Only 10 of the lower ones were converged saddles that lead to the products, and those were at most 0.5 eV lower.", "As a test of the program alone, VASP made r²SCAN+rVV10 single points on the same structures for 1099 steps of smaller fragments without spin. Its barriers differed from our DFT code's by a mean 0.004 eV (0.6% of their mean size), and by at most 0.03."], "outcome": "The top is a saddle that was converged on DFT's forces, with a negative curvature along its mode. DFT relaxations from its two sides gave the structures before and after it. Those could stop at 0.05 eV/Å, so either may be a shelf and no true minimum.", "top_above_the_reactants_eV": {"r²SCAN+rVV10": 0.33, "optB88-vdW": 0.41, "RPBE": 0.52}, "reaction_energy_eV": {"rev-vdW-DF2": 0.12, "r²SCAN+rVV10": 0.04, "optB88-vdW": 0.21, "RPBE": 0.13, "range": "0.17 eV, 136% of their mean size (0.17 eV without RPBE)", "signs": "agree"}, "rates": {"about": "By transition-state theory, at kT/h over the highest in free energy of the top and the two sides, with no tunnelling, diffusion or count of equivalent paths. Where two fragments meet, a constant is per site, and is to be multiplied by both coverages. The adsorbate's atoms vibrate harmonically on a rigid slab, with imaginary modes and those under 50 cm⁻¹ raised to that, which understates the entropy of what is loosely bound.", "°C": [200, 300, 400], "forward": {"rev-vdW-DF2_zero_point_change_to_the_top_eV": -0.07, "rev-vdW-DF2_prefactor_over_the_top_at_300_°C_per_s": "7.7e+12", "log10_rate_constant_per_s": {"rev-vdW-DF2": [9.7, 10.3, 10.7], "r²SCAN+rVV10": [10.1, 10.7, 11.0], "optB88-vdW": [9.2, 9.9, 10.4], "RPBE": [8.1, 9.0, 9.6], "range": [2.0, 1.7, 1.4], "range_without_RPBE": [0.9, 0.8, 0.6]}}, "backward": {"rev-vdW-DF2_zero_point_change_to_the_top_eV": -0.05, "rev-vdW-DF2_prefactor_over_the_top_at_300_°C_per_s": "1.2e+13", "log10_rate_constant_per_s": {"rev-vdW-DF2": [10.9, 11.3, 11.7], "r²SCAN+rVV10": [10.5, 11.0, 11.4], "optB88-vdW": [11.5, 11.8, 12.1], "RPBE": [9.5, 10.2, 10.7], "range": [2.0, 1.6, 1.4], "range_without_RPBE": [1.0, 0.8, 0.7]}}}, "in_rev-vdW-DF2": {"apart": {"SiH2Br*": "Si to 2 Mo and 2 Si; H to 1 Mo", "H*": "H to 3 Mo", "SiHBr*": "Si to 2 Mo and 2 Si; H to 1 Mo"}, "along_the_path": {"before": {"eV_against_the_top_on_the_structures_mesh": -0.06, "parting_Si1–H3_Å": 1.65, "bonded": "Si to 1 Mo and 1 Si; H to 1 Mo; Br to 1 Mo"}, "top": {"eV_against_the_top_on_the_structures_mesh": 0.0, "parting_Si1–H3_Å": 2.05, "bonded": "Si to 2 Mo and 1 Si; H to 1 Mo; Br to 1 Mo"}, "after": {"eV_against_the_top_on_the_structures_mesh": -0.04, "parting_Si1–H3_Å": 2.45, "bonded": "Si to 2 Mo and 1 Si; H to 1 Mo and 1 Si; Br to 1 Mo"}}, "at_the_top": {"bonds_to_the_slab_Å": {"Si1–Si(s)": [2.33], "Si1–Mo(s)": [2.45, 3.15], "H3–Mo(s)": [1.79], "Br4–Mo(s)": [2.83]}, "own_bonds_Å": {"Si1–H2": 1.49, "Si1–Br4": 2.37}, "bader_charge_e": -0.4, "bader_charges_e": {"Si1": 1.1, "H2": -0.61, "H3": -0.3, "Br4": -0.59}, "work_function_eV": {"clean": 4.7, "with_it": 4.58}, "d_band_centre_of_the_bonded_atoms_when_clean_eV": -0.28, "largest_move_of_a_slab_atom_Å": 0.17, "wavenumbers_cm-1": "441i 56 63 109 209 279 359 456 510 732 1618 2136", "structure_Å": "Si1 0.00 0.00 1.67; H2 0.21 0.60 3.02; H3 -1.25 1.54 1.14; Br4 -0.25 -2.26 2.31; Mo(s) -0.08 -2.26 -0.51; Mo(s) -0.88 0.83 -0.46; Si(s) 1.66 -0.01 0.04"}}, "run_times": ["a search for a fragment's poses with the learned potential PET-MAD (76 atoms): 121 s on 16 vCPUs (AMD EPYC).", "a search for a step's saddles with the learned potential PET-MAD (76 atoms): 943 s on 16 vCPUs (AMD EPYC).", "rev-vdW-DF2 search for a saddle and its ends in our DFT code, with the learned potential PET-MAD choosing the steps, 2 runs (76 atoms): 302 to 667 s each on 16 vCPUs (AMD EPYC).", "rev-vdW-DF2 relaxation of a slab in our DFT code (72 atoms): 31 s on 16 vCPUs (AMD EPYC).", "rev-vdW-DF2 single point on a slab in our DFT code, with a search for lower electronic states, 3 runs (72 to 76 atoms): 19 to 522 s each on 16 vCPUs (AMD EPYC).", "r²SCAN+rVV10 single point on a slab in our DFT code, with a search for lower electronic states, 2 runs (72 to 76 atoms): 95 to 191 s each on 16 vCPUs (AMD EPYC).", "optB88-vdW single point on a slab in our DFT code, with a search for lower electronic states, 2 runs (72 to 76 atoms): 30 to 66 s each on 16 vCPUs (AMD EPYC).", "RPBE single point on a slab in our DFT code, with a search for lower electronic states, 2 runs (72 to 76 atoms): 39 to 48 s each on 16 vCPUs (AMD EPYC).", "searches for saddles and their ends with a learned potential, and not DFT (76 atoms): 14 s on one shared H100.", "rev-vdW-DF2 force constants of an adsorbate by finite differences in our DFT code (76 atoms): 474 s on 16 vCPUs (AMD EPYC)."]}